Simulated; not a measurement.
{"formula": "Ag2TaV2Se6", "space_group": "C2/m", "property": "relaxed structure and formation energy", "method": {"name": "r²SCAN", "program": "dft", "known_error": "On compounds other than oxides and halides in our tests, it missed measured formation enthalpies by 0.06 eV per atom and volumes by 1.6% on average. Its competing phases and elements may have used any of our builds. Put on one zero, their energies agreed within 0.13 meV per atom in nine of ten, but about one magnetic run in fifty ended in another state."}, "notes": ["The values with spin–orbit coupling rest on a further run, with no atom moved and the spins started along c. All the others leave it out.", "The hull is built from a list of measured and predicted phases of these elements, in the same method. Most of those were relaxed by a learned potential and then loosely by DFT, which in a few left the potential's cell as it was.", "In our tests the cohesive energies of 22 transition metals missed by 0.4 eV per atom on average, and a compound carries its elements' errors in proportion.", "A label such as Se1 counts that element's sites, in the structure's order.", "The formation energy is relative to fcc Ag, bcc Ta, bcc V and trigonal Se.", "Our list of phases has no other structure of this formula, so none was compared.", "Its gap is called direct or indirect in the zone of the magnetic cell, which is twice as large as the crystal's primitive cell and folds its bands.", "r²SCAN can choose the wrong magnetic order, or give one to a crystal that really has none."], "caution": "Some of these results are doubtful; see the notes after them.", "structure": {"cell": {"a": 6.397, "b": 10.931, "c": 6.726, "beta": 87.66}, "sites": [["Ag", "4g", 0, 0.331, 0], ["Ta", "2c", 0, 0, 0.5], ["V", "4h", 0, 0.3474, 0.5], ["Se", "4i", 0.316, 0, 0.734], ["Se", "8j", 0.1701, 0.167, 0.2808]], "relaxed_in": "r²SCAN", "before_relaxation": {"source": "a calculated one from the Alexandria database", "space_group": "C2/m", "cell": {"a": 5.931, "b": 10.709, "c": 8.152, "beta": 104.07}, "sites": [["Ag", "4g", 0, 0.1894, 0], ["Ta", "2c", 0, 0, 0.5], ["V", "4h", 0, 0.3738, 0.5], ["Se", "4i", 0.4049, 0, 0.721], ["Se", "8j", 0.1098, 0.1789, 0.3193]]}}, "values": {"formation_energy_eV_per_atom": -0.707, "energy_above_hull_meV_per_atom": 62, "cohesive_energy_eV_per_atom": 4.18, "band_gap_eV": 0.38, "gap_is_direct": false, "least_direct_gap_eV": 0.46, "density_g_per_cm3": 6.87, "volume_Å3_per_atom": 21.36, "magnetic_order": "antiferromagnetic", "kind_of_order_is_decided_in_this_method": true, "net_moment_μB_per_formula_unit": 0.0, "formation_energy_with_spin_orbit_eV_per_atom": -0.705, "band_gap_with_spin_orbit_eV": 0.33, "dimensions_of_bonding": 3, "is_polar": false, "nearest_neighbours_Å": {"V–Se": 2.55, "Ta–Se": 2.56, "Ag–Se": 2.77}, "neighbours": {"Ag": "6 Se (2 at 2.77, 2 at 2.85 and 2 at 2.86 Å) [AgSe₆ octahedron, angles 79 to 102°]", "Ta": "6 Se (4 at 2.56 and 2 at 2.61 Å) [TaSe₆ octahedron]", "V": "6 Se (2 at 2.55, 2 at 2.63 and 2 at 2.67 Å) and 1 V at 3.34 Å [VSe₆ octahedron, angles 85 to 98°]", "Se1": "2 V at 2.55 Å, 1 Ta at 2.61 Å and 2 Ag at 2.86 Å", "Se2": "1 Ta at 2.56 Å, 2 V at 2.63 and 2.67 Å and 2 Ag at 2.77 and 2.85 Å"}, "shortest_distances_of_other_pairs_Å": {"Ag–V": 3.37, "Ta–V": 3.61, "Ag–Ag": 3.66}, "lowest_mixture_of_other_formulas": [{"formula": "Ag3TaSe4", "space_group": "P-43m", "share_of_atoms": 0.436, "formation_energy_eV_per_atom": -0.492, "structure_is_by_analogy": true}, {"formula": "V3Se4", "space_group": "C2/m", "share_of_atoms": 0.382, "formation_energy_eV_per_atom": -1.047, "structure_is_from": "the Materials Project"}, {"formula": "Ta2VSe6", "space_group": "C2/m", "share_of_atoms": 0.164, "formation_energy_eV_per_atom": -0.942, "structure_is_from": "Alexandria"}, {"formula": "Ag", "share_of_atoms": 0.018}], "energy_above_that_mixture_meV_per_atom": 62}, "notes_on_the_results": {"notes": ["DFT reaches this structure both by itself and after a learned potential has taken the relaxation's first steps. No distortion of lower symmetry was looked for, except any that an order of spins or orbitals brings, so the crystal may be unstable against one.", "The crystal's relaxation moved far from the starting structure.", "Through its 6 Se, Ag shares faces with 2 V, edges with 3 Ag, and corners with 6 Ta and 6 V. Through its 6 Se, Ta shares edges with 6 V, and corners with 12 Ag. Through its 6 Se, V shares faces with 2 Ag, edges with 3 Ta and 3 V, and corners with 6 Ag.", "In its magnetic order, a distortion strains the crystal by up to 0.3% and shifts atoms by up to 0.02 Å, which is averaged out in the structure that is given.", "Without a U, the gap in r²SCAN of a compound with moments on an open d shell can be several times too narrow."]}, "run_times": {"relaxation_and_ground_state": ["The learned potential PET-OMat, first guess at the structure, which DFT may not use (11 atoms): 12 s on 4 vCPUs (Intel Xeon).", "r²SCAN single point, 3 runs (11 atoms): from 28 s (40 k-points, spin-polarised) to 54 s (144 k-points, light settings) on 4 vCPUs (Intel Xeon), summing to 1.9 min.", "r²SCAN single point, 38 runs (spin-polarised): from 7 s (11 atoms, 144 k-points, light settings) to 85 s (22 atoms, 72 k-points, light settings) on 16 vCPUs, summing to 17 min.", "r²SCAN relaxation, 15 runs (spin-polarised): from 8 s (11 atoms, 80 k-points, 3 steps) to 2.2 min (22 atoms, 60 k-points, 9 steps) on 16 vCPUs, summing to 12 min.", "r²SCAN single point with band energies, 4 runs (22 atoms, spin-polarised): from 29 s (36 k-points, bands at 16 k-points) to 1.9 min (96 k-points, bands at 45 k-points) on 16 vCPUs, summing to 5.3 min.", "r²SCAN+SOC single point with band energies (22 atoms, 36 k-points, bands at 16 k-points): 2.1 min on 16 vCPUs (Intel Xeon).", "Together these used 9.9 vCPU-hours."]}}